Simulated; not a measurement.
{"material": "amorphous Sc₀.₉Ba₀.₁O₁.₄₅ on 4H-SiC", "family": "amorphous insulators on GaN and silicon carbide", "design": {"channel": "4H-SiC", "host": "Sc", "guest": "Ba", "share": 0.1, "nitrogen": 0}, "what": "one cell of amorphous Sc₀.₉Ba₀.₁O₁.₄₅", "formula": "Ba4Sc38O61", "method": "Quenched from the melt with the learned potential PET-MAD, which also gave the vibrations, and relaxed with its cell in r²SCAN (our DFT code). The gap with vibrations is from one snapshot, so its difference from the gap at rest is noisy. A gap is at Γ. It passes over one filled level for every 20 anions, and up to as many empty ones that are spread over fewer than ten atoms. Our DFT code is version 0.2.0, and VASP is version 6.6.1, in our patched build r10. PET-MAD gives forces in two ways, as the gradient of its energy and by a quicker direct prediction, which needn't agree with it. This cell was quenched with the gradient, and the glasses in the method's own check against measurements with the direct forces. The optical permittivity is from r²SCAN in VASP.", "check_against_measurements": {"summary": "Barriers for holes were compared with 18 photoemission values from three groups, mostly of simple oxides on GaN. A change of insulator within one group's values was 0.63 eV off, against 1.03 eV for predicting no change, but among the metal oxides alone it was hardly better than predicting no change. Barriers for electrons failed the same check (1.6 eV off, no better than no change), and oxynitrides, the interface's own dipole and the other properties are unchecked.", "properties": {"barrier for holes": {"bar": "missed, with an error in a change of 0.63 eV, where 0.5 was allowed and predicting no change gives 1.03", "least_change_taken_as_resolved": "0.65 eV"}}, "failed": {"barrier for electrons": "an error in a change of 1.63 eV, against a bar of 0.50 and 1.60 for predicting no change"}}, "known_limit": "Against 12 measured cases on GaN and SiC, ten of this method's conduction edges were within about 0.8 eV, as often high as low. MgO's was about 3 eV too low, and that of an oxide of Al and Ti 1.5 eV too high. So a change in the barrier for electrons between insulators was no better than predicting none.", "caveats": ["By our own rule, a cell is partly crystallised if its cations' strongest Bragg peak is over half a perfect crystal's. Glassy ones have 0.15 to 0.4 of it, and some lie between.", "The hybrid's gaps of these glasses can miss those of real films by about 2 eV either way. Silica's is 9.9 eV against a measured 8.9 (Afanas'ev and Stesmans, 2000), and MgO's barriers on GaN are 2.3 eV for holes and 0.1 for electrons, against a measured 1.2 and 2.8 (Supardan and colleagues, 2019)."], "quench_ps": 13.8, "partly_crystallised": false, "density_g_cm3": 3.903, "optical_permittivity_zz": 4.092, "gap_ev": {"r2scan": 4.335, "hse06": 5.471, "dielectric_dependent_pbe0": 6.169, "dielectric_dependent_pbe0_with_vibrations": 6.021}, "cations": {"Ba": {"anions_around": 7.25, "median_bond_angstrom": 2.777}, "Sc": {"anions_around": 5.684, "median_bond_angstrom": 2.098}}, "largest_force_left_ev_angstrom": 0.043, "structure_from_learned_potential": {"lattice_angstrom": [[11.142, 0.0, 0.0], [0.0, 11.142, 0.0], [0.0, 0.0, 11.142]], "sites_fractional": [["O", 0.9857, 0.9094, 0.7152], ["O", 0.0326, 0.4452, 0.491], ["O", 0.9143, 0.2382, 0.4508], ["Sc", 0.5344, 0.1999, 0.519], ["O", 0.8948, 0.5628, 0.3292], ["O", 0.3724, 0.0268, 0.9814], ["Sc", 0.5552, 0.0058, 0.3066], ["O", 0.2175, 0.8906, 0.548], ["O", 0.4245, 0.0913, 0.4196], ["Sc", 0.7534, 0.6603, 0.9302], ["O", 0.3533, 0.5256, 0.0616], ["O", 0.058, 0.756, 0.3788], ["Sc", 0.3432, 0.2189, 0.2957], ["Ba", 0.7265, 0.8915, 0.6179], ["O", 0.7125, 0.1023, 0.2246], ["Sc", 0.8086, 0.4839, 0.1762], ["O", 0.1187, 0.6535, 0.9542], ["Sc", 0.0914, 0.5781, 0.3788], ["O", 0.5792, 0.9057, 0.1469], ["Sc", 0.3647, 0.381, 0.7439], ["Sc", 0.097, 0.2853, 0.4005], ["Sc", 0.0219, 0.5083, 0.9062], ["Sc", 0.0315, 0.8443, 0.556], ["O", 0.4862, 0.3122, 0.3684], ["O", 0.1993, 0.142, 0.3897], ["Sc", 0.2879, 0.7306, 0.6018], ["O", 0.5008, 0.3845, 0.6088], ["O", 0.4388, 0.8622, 0.3668], ["Sc", 0.6305, 0.4492, 0.7281], ["O", 0.3301, 0.7956, 0.0228], ["Sc", 0.8494, 0.4152, 0.4403], ["O", 0.4801, 0.1386, 0.2011], ["Sc", 0.7434, 0.0174, 0.0593], ["O", 0.0923, 0.1688, 0.7912], ["Sc", 0.9738, 0.2126, 0.1103], ["O", 0.3567, 0.2483, 0.8646], ["O", 0.5491, 0.6978, 0.9559], ["Sc", 0.1387, 0.4925, 0.6406], ["Ba", 0.8928, 0.2431, 0.6849], ["O", 0.7324, 0.3802, 0.3133], ["Ba", 0.3259, 0.7052, 0.2252], ["Sc", 0.836, 0.0949, 0.3694], ["Sc", 0.3838, 0.4481, 0.4579], ["Sc", 0.0657, 0.7746, 0.8148], ["O", 0.688, 0.7854, 0.3599], ["Sc", 0.2874, 0.9764, 0.4028], ["O", 0.6723, 0.5966, 0.1294], ["O", 0.2911, 0.2622, 0.1126], ["Sc", 0.4866, 0.8796, 0.9866], ["Sc", 0.2162, 0.9459, 0.0468], ["Sc", 0.1852, 0.2418, 0.9305], ["Sc", 0.7083, 0.2967, 0.9633], ["O", 0.6949, 0.476, 0.9131], ["O", 0.1069, 0.1092, 0.0221], ["O", 0.081, 0.3667, 0.005], ["O", 0.6655, 0.0892, 0.4509], ["O", 0.9004, 0.5711, 0.0406], ["O", 0.2173, 0.4809, 0.8109], ["O", 0.6166, 0.1202, 0.975], ["O", 0.6741, 0.2792, 0.7841], ["O", 0.5643, 0.3388, 0.0734], ["O", 0.9156, 0.9382, 0.4321], ["O", 0.689, 0.6451, 0.7421], ["O", 0.4703, 0.5154, 0.8211], ["O", 0.7582, 0.8352, 0.0054], ["O", 0.7707, 0.4533, 0.5975], ["Sc", 0.2954, 0.6229, 0.9188], ["O", 0.7792, 0.0559, 0.7433], ["O", 0.9101, 0.6757, 0.8344], ["Sc", 0.5341, 0.7242, 0.4303], ["Sc", 0.8637, 0.74, 0.3798], ["O", 0.0625, 0.8566, 0.0937], ["O", 0.2167, 0.938, 0.2444], ["Sc", 0.8604, 0.5966, 0.6786], ["O", 0.0461, 0.3287, 0.238], ["O", 0.8691, 0.1158, 0.9782], ["O", 0.4999, 0.1181, 0.6662], ["O", 0.3269, 0.7325, 0.7761], ["O", 0.5442, 0.9007, 0.8104], ["O", 0.4653, 0.5804, 0.3699], ["O", 0.2601, 0.367, 0.5961], ["Sc", 0.5154, 0.7175, 0.7732], ["Sc", 0.6165, 0.2693, 0.2365], ["O", 0.9532, 0.0783, 0.2306], ["O", 0.1283, 0.5814, 0.2041], ["Sc", 0.4393, 0.1873, 0.0281], ["O", 0.1465, 0.9212, 0.8793], ["Sc", 0.0123, 0.6914, 0.1137], ["O", 0.1074, 0.6922, 0.6577], ["Sc", 0.0311, 0.9202, 0.2586], ["Sc", 0.1951, 0.4125, 0.1549], ["Sc", 0.6194, 0.0941, 0.7931], ["Ba", 0.3059, 0.027, 0.738], ["O", 0.2541, 0.3856, 0.3332], ["O", 0.8243, 0.3248, 0.0943], ["O", 0.8788, 0.7909, 0.2099], ["O", 0.2438, 0.5883, 0.495], ["Sc", 0.6993, 0.7709, 0.1676], ["O", 0.9806, 0.4642, 0.7381], ["O", 0.8804, 0.7234, 0.5584], ["Sc", 0.0046, 0.0371, 0.8695], ["Sc", 0.5329, 0.519, 0.0109], ["O", 0.4774, 0.7333, 0.5953]]}, "structure_after_r2scan": {"lattice_angstrom": [[11.045, 0.201, 0.033], [0.201, 10.849, 0.041], [0.033, 0.041, 11.485]], "sites_fractional": [["O", 0.9984, 0.9203, 0.7155], ["O", 0.033, 0.443, 0.4903], ["O", 0.9142, 0.2379, 0.4542], ["Sc", 0.5289, 0.1977, 0.5143], ["O", 0.892, 0.5648, 0.3368], ["O", 0.369, 0.0287, 0.99], ["Sc", 0.5579, 1.0, 0.3043], ["O", 0.2165, 0.8929, 0.5453], ["O", 0.4232, 0.0894, 0.4149], ["Sc", 0.7556, 0.6594, 0.9281], ["O", 0.3561, 0.5227, 0.0568], ["O", 0.0576, 0.7553, 0.3893], ["Sc", 0.3429, 0.2233, 0.2935], ["Ba", 0.7024, 0.9024, 0.6051], ["O", 0.7152, 0.0956, 0.2221], ["Sc", 0.823, 0.4786, 0.1826], ["O", 0.1187, 0.655, 0.9514], ["Sc", 0.0965, 0.5737, 0.3758], ["O", 0.5783, 0.8998, 0.1472], ["Sc", 0.3692, 0.3785, 0.7448], ["Sc", 0.0849, 0.2836, 0.3873], ["Sc", 0.0231, 0.5095, 0.8985], ["Sc", 0.0277, 0.8484, 0.5576], ["O", 0.4831, 0.3149, 0.3672], ["O", 0.1977, 0.1424, 0.3757], ["Sc", 0.2866, 0.7287, 0.6007], ["O", 0.5039, 0.3866, 0.6091], ["O", 0.4385, 0.8573, 0.365], ["Sc", 0.6323, 0.4497, 0.7294], ["O", 0.334, 0.7902, 0.0201], ["Sc", 0.8448, 0.4196, 0.4452], ["O", 0.4831, 0.1401, 0.2026], ["Sc", 0.7461, 0.0122, 0.0613], ["O", 0.0965, 0.1736, 0.7987], ["Sc", 0.9755, 0.2151, 0.11], ["O", 0.3655, 0.2465, 0.868], ["O", 0.5572, 0.6972, 0.9513], ["Sc", 0.1363, 0.4864, 0.6375], ["Ba", 0.8936, 0.2334, 0.6824], ["O", 0.7379, 0.3736, 0.3158], ["Ba", 0.338, 0.6975, 0.2214], ["Sc", 0.8352, 0.1008, 0.3661], ["Sc", 0.3817, 0.4467, 0.463], ["Sc", 0.0723, 0.775, 0.8076], ["O", 0.6848, 0.7922, 0.3572], ["Sc", 0.2866, 0.9725, 0.3996], ["O", 0.6718, 0.5875, 0.1348], ["O", 0.289, 0.2653, 0.1155], ["Sc", 0.4894, 0.8794, 0.9889], ["Sc", 0.216, 0.9433, 0.0503], ["Sc", 0.1905, 0.2442, 0.9317], ["Sc", 0.7147, 0.2876, 0.9632], ["O", 0.6999, 0.473, 0.9122], ["O", 0.1088, 0.1121, 0.0219], ["O", 0.08, 0.3701, 0.0066], ["O", 0.6638, 0.0914, 0.4437], ["O", 0.8995, 0.5715, 0.0387], ["O", 0.2151, 0.4774, 0.8091], ["O", 0.6163, 0.1113, 0.9753], ["O", 0.672, 0.2772, 0.7888], ["O", 0.567, 0.3344, 0.0706], ["O", 0.9127, 0.943, 0.4313], ["O", 0.6883, 0.6468, 0.7442], ["O", 0.4693, 0.5182, 0.8209], ["O", 0.764, 0.8295, 0.0121], ["O", 0.7706, 0.4549, 0.6013], ["Sc", 0.2972, 0.6211, 0.9172], ["O", 0.7696, 0.0479, 0.7413], ["O", 0.9139, 0.6766, 0.8315], ["Sc", 0.5369, 0.7222, 0.4361], ["Sc", 0.8646, 0.7461, 0.3843], ["O", 0.0531, 0.8713, 0.0933], ["O", 0.2181, 0.9256, 0.244], ["Sc", 0.8594, 0.6013, 0.6789], ["O", 0.0297, 0.3472, 0.2327], ["O", 0.8662, 0.1211, 0.9786], ["O", 0.5027, 0.1109, 0.6588], ["O", 0.3175, 0.7355, 0.7733], ["O", 0.5338, 0.9037, 0.8137], ["O", 0.4676, 0.579, 0.3792], ["O", 0.2675, 0.3613, 0.5995], ["Sc", 0.512, 0.7199, 0.7737], ["Sc", 0.6199, 0.2712, 0.2339], ["O", 0.9625, 0.0887, 0.2374], ["O", 0.126, 0.5955, 0.2015], ["Sc", 0.4415, 0.1888, 0.0329], ["O", 0.1486, 0.9172, 0.8864], ["Sc", 0.0104, 0.699, 0.1006], ["O", 0.1037, 0.6896, 0.6535], ["Sc", 0.0332, 0.9173, 0.2608], ["Sc", 0.1876, 0.4197, 0.1516], ["Sc", 0.6124, 0.0958, 0.7951], ["Ba", 0.3083, 0.017, 0.7421], ["O", 0.2419, 0.3952, 0.3305], ["O", 0.8167, 0.3201, 0.1007], ["O", 0.8821, 0.7913, 0.2153], ["O", 0.2436, 0.5853, 0.4973], ["Sc", 0.7041, 0.7632, 0.1722], ["O", 0.9798, 0.459, 0.7364], ["O", 0.8718, 0.7321, 0.5603], ["Sc", 0.0103, 0.0401, 0.8763], ["Sc", 0.5397, 0.5166, 0.0099], ["O", 0.4769, 0.7397, 0.598]]}, "run_times": ["r²SCAN and HSE06 on the channel's crystal in our DFT code (8 atoms): 8 s on 16 vCPUs (Intel Xeon).", "melt and quench of the insulator on the channel with PET-MAD, 10 runs (278 atoms): 634 to 1,672 s each on 16 vCPUs (AMD EPYC, Intel Xeon).", "r²SCAN relaxation of the stack in our DFT code, 10 runs (374 atoms): 178 to 445 s each on 16 vCPUs (AMD EPYC, Intel Xeon).", "melt, quench and vibrations of the glass with PET-MAD, on its energy's gradient, 6 runs (103 atoms): 3,689 to 4,053 s each on 4 vCPUs (AMD EPYC).", "r²SCAN relaxation of the glass in our DFT code, 6 runs (103 atoms): 90 to 482 s each on 16 vCPUs (AMD EPYC, Intel Xeon).", "levels of the glass in our DFT code, once with HSE06 and twice with dielectric-dependent PBE0, 6 runs (103 atoms): 260 to 535 s each on 16 vCPUs (AMD EPYC, Intel Xeon)."]}